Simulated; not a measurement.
{"title": "The binding of Si–Cl pairs in Ru", "host": {"structure": "hexagonal close-packed", "space_group": "P6_3/mmc (194)", "sites_in_the_supercell": 96, "its_shortest_side_Å": 10.8}, "method": "Plane-wave PAW DFT in VASP 6.6.1, at 0 K and with no zero-point energy, in one periodic supercell of the ideal crystal. The learned potential PET-MAD proposed starts, and r²SCAN relaxed them. PBEsol and RPBE are single points on those structures, scaled to each one's own volume, and might themselves prefer others. All three share r²SCAN's corrections for a denser k-mesh and for elastic images. Relaxations were at a fixed lattice, at 420 eV on a 3×3×2 shifted mesh. The pairs' began shaken, and any symmetry that they nearly ended with was then made exact. The guests' values are from final single points at 500 eV, on a 4×4×4 shifted mesh, with Gaussian smearing of 0.2 eV extrapolated to none. The denser mesh is 6×6×6 shifted, with r²SCAN's density held, so VASP warns of its stress and forces, which aren't used. The ratios of the host's axes are r²SCAN's in our DFT code, another code. The potential relaxed 25 placings of the pair, and r²SCAN 4 of those: the nearest few, and the potential's lowest. So a lower form, or a bound one further apart, can have been missed. Sites are compared without the correction for images, with a replaced atom going to the bulk. No run with a guest had spin.", "definitions": "A binding energy is the total energy of the two lone guests' cells, less that of the pair's cell and the perfect one, so it's positive where they attract. It's corrected for each cell's elastic energy with its periodic images, by point dipoles in an anisotropic continuum, from r²SCAN's stresses and stiffness in all three methods. Each guest is on the site that r²SCAN found lowest for it alone, of those listed as tried, and may shift in a pair. Only the lowest place of each sort is given, and another, such as a second kind of void, can lie within 0.03 eV. The host lacks only the atoms that the guests replace. No further vacancy, antisite or third guest takes part, and nothing precipitates, though any of those may lie far lower. Spins are collinear, with no spin–orbit coupling. A relaxation volume is that by which the free crystal would swell, and a moment is that in the atom's own sphere. A guest's neighbours are the host's atoms up to 0.35 Å beyond its nearest. A lone guest's offset of under 0.1 Å from its site may only be left from a shaken start.", "lab_check": "Pairs of two substitutional guests narrowly missed one of our marks against measurements. For five first-neighbour pairs of In in Cu and Ag, measured by perturbed angular correlation (tabulated by Baumvol et al., Phys. Rev. B 22, 5115), r²SCAN's mean error is 0.032 eV, or 29% of their mean binding, where the mark was 30%. But its mean error in their differences is 78% of the mean difference, where the mark was 70%. The sign is right in those five, and in five of six others of In in Ag (measured by Sternik and Królas). The sixth, In–Mn, attracts in the lab, while r²SCAN finds next to no binding. No other host, and no non-metal guest, was checked.", "known_errors": "The cell's size is probably the largest error. Going from 108 to 256 atoms moved r²SCAN's binding energy of the closest pair by 0.004 eV (2%) for Al–Al in Cu and 0.005 (10%) for Cu–Cu in Al, but by 0.08 (48%) for Ti–O in Al, whose greatest fell by 0.06 (60%). So one of under about 0.1 eV may be the cell's, even where the methods agree. Relaxing at the coarser settings can leave 0.02 eV, which is 20% of a weak binding of 0.1 eV. In five cases, denser meshes moved r²SCAN's by up to 0.024 eV (at most 14% of a case's largest), and the other two methods', with the shared correction, by up to 0.04 (at most 42%). In two, a higher cutoff with harder datasets moved them by up to 0.008 eV (5%). Those tests moved a lone guest's relaxation volume by up to 1.3 Å³ (20%). A harder search with the same potential, from another seed, found no lower pair in 6 of 6 cases. All these tests were in Al or Cu, but for one of the self-consistent mesh in Mo. Halving the smearing moves a binding energy by 0.005 eV on average (5% of a weak one), and by up to 0.025. No second code has repeated these values.", "host's_volume_per_atom_Å³": {"r²SCAN": 13.56, "PBEsol": 13.33, "RPBE": 13.97}, "lone_guests_in_r²SCAN": {"Si": {"site": "in place of Ru", "neighbours_Å": "6 Ru at 2.64, 6 Ru at 2.72", "off_its_site_Å": 0.0, "Bader_charge": 0.34, "relaxation_volume_Å³": -1.0, "principal_elastic_dipoles_eV": [-2.7, -2.7, -0.5]}, "Cl": {"site": "off-centre in a vacancy of Ru", "other_sites_tried_eV_above_it": {"between the sites": 3.17}, "neighbours_Å": "3 Ru at 2.30", "off_its_site_Å": 0.55, "Bader_charge": -0.47, "relaxation_volume_Å³": 4.3, "principal_elastic_dipoles_eV": [8.0, 8.0, 11.4]}}, "pairs": [{"distance_Å": 3.16, "binding_energy_eV": {"r²SCAN": 0.316, "PBEsol": 0.328, "RPBE": 0.292}, "of_which_the_corrections_eV": {"for_images": -0.002, "to_the_densest_mesh": -0.022}, "r²SCAN": {"their_sites'_distance_Å": 2.65, "shared_neighbours": 0, "change_in_relaxation_volume_Å³": 0.0, "host's_largest_move_Å": 0.09, "Si": {"neighbours_Å": "2 Ru at 2.60, 1 Ru at 2.64, 2 Ru at 2.67, 2 Ru at 2.68, 2 Ru at 2.71, 2 Ru at 2.75", "off_its_site_Å": 0.07, "Bader_charge": 0.29}, "Cl": {"neighbours_Å": "2 Ru at 2.31, 1 Ru at 2.33", "off_its_site_Å": 0.53, "Bader_charge": -0.48}}}, {"distance_Å": 3.21, "binding_energy_eV": {"r²SCAN": 0.212, "PBEsol": 0.214, "RPBE": 0.188}, "of_which_the_corrections_eV": {"for_images": -0.004, "to_the_densest_mesh": -0.035}, "r²SCAN": {"their_sites'_distance_Å": 2.71, "shared_neighbours": 0, "change_in_relaxation_volume_Å³": 0.0, "host's_largest_move_Å": 0.09, "Si": {"neighbours_Å": "1 Ru at 2.59, 1 Ru at 2.61, 1 Ru at 2.63, 2 Ru at 2.64, 1 Ru at 2.66, 1 Ru at 2.69, 2 Ru at 2.70, 1 Ru at 2.72, 1 Ru at 2.85", "off_its_site_Å": 0.1, "Bader_charge": 0.29}, "Cl": {"neighbours_Å": "1 Ru at 2.35, 1 Ru at 2.36, 1 Ru at 2.42, 1 Ru at 2.43", "off_its_site_Å": 0.54, "Bader_charge": -0.49}}}, {"distance_Å": 3.61, "binding_energy_eV": {"r²SCAN": -0.079, "PBEsol": -0.077, "RPBE": -0.077}, "of_which_the_corrections_eV": {"for_images": -0.005, "to_the_densest_mesh": -0.018}, "r²SCAN": {"their_sites'_distance_Å": 3.79, "shared_neighbours": 2, "change_in_relaxation_volume_Å³": -0.1, "host's_largest_move_Å": 0.1, "Si": {"neighbours_Å": "2 Ru at 2.63, 2 Ru at 2.65, 2 Ru at 2.67, 2 Ru at 2.69, 2 Ru at 2.72, 2 Ru at 2.73", "off_its_site_Å": 0.03, "Bader_charge": 0.32}, "Cl": {"neighbours_Å": "1 Ru at 2.28, 2 Ru at 2.32", "off_its_site_Å": 0.53, "Bader_charge": -0.47}}}, {"distance_Å": 3.7, "binding_energy_eV": {"r²SCAN": -0.131, "PBEsol": -0.13, "RPBE": -0.12}, "of_which_the_corrections_eV": {"for_images": -0.001, "to_the_densest_mesh": -0.014}, "r²SCAN": {"their_sites'_distance_Å": 4.27, "shared_neighbours": 3, "change_in_relaxation_volume_Å³": 0.1, "host's_largest_move_Å": 0.07, "Si": {"neighbours_Å": "6 Ru at 2.64, 6 Ru at 2.73", "off_its_site_Å": 0.0, "Bader_charge": 0.34}, "Cl": {"neighbours_Å": "3 Ru at 2.28", "off_its_site_Å": 0.57, "Bader_charge": -0.46}}}], "greatest_binding_energy_of_these_eV": {"r²SCAN": 0.316, "PBEsol": 0.328, "RPBE": 0.292}, "the_methods'_agreement": {"the_closest_form": "attracts in r²SCAN, PBEsol and RPBE", "each_method's_lowest_form": "attracts in r²SCAN, PBEsol and RPBE", "methods_that_prefer_another_form_than_r²SCAN's_by_over_0.02_eV": "none"}, "pairing_constant": {"about": "The number of pairs over the product of the lone guests' numbers, all three counted per host atom, in a dilute solution at equilibrium. It's summed over the listed forms that bind, each by its number of orientations, and has no vibrational or magnetic entropy, so it's good only to an order of magnitude at best. It's less sure where a lone guest rattles on its site, as F does in Cu, whose 24 orientations could as well count as one. The guests may not move fast enough to reach it.", "log10_at_100_°C": {"r²SCAN": 4.8, "PBEsol": 4.9, "RPBE": 4.5}, "log10_at_400_°C": {"r²SCAN": 3.0, "PBEsol": 3.0, "RPBE": 2.8}}, "atoms_near_r²SCAN's_lowest_pair_Å": "Si 0.00 0.00 0.00; Cl 1.40 -0.81 2.71; Ru 1.40 -2.44 4.35; Ru 2.82 0.01 4.35; Ru -0.02 0.01 4.36; Ru 0.04 1.54 -2.10; Ru -1.31 -0.80 -2.10; Ru 1.39 -0.80 -2.09; Ru 0.02 1.57 2.17; Ru -1.35 -0.80 2.17; Ru -1.33 2.33 0.04; Ru -2.68 -0.01 0.04; Ru 1.41 2.31 0.06; Ru -1.30 -2.38 0.06; Ru 1.40 -2.37 0.02; Ru 2.75 -0.02 0.02; Ru 2.79 -3.21 2.17; Ru 4.18 -0.81 2.17; Ru 2.79 1.60 2.17; Ru 0.01 -3.22 2.17", "doubts": ["Some of these results are doubtful; see the notes after them."], "notes_on_the_results": {"doubts": ["Alone, Cl is in effect an interstitial bound to a vacancy, so part of a binding may be to the vacancy.", "r²SCAN's binding energy is still -0.13 eV in the farthest form, so further shells, and the guests' periodic images, may matter too."]}, "run_times": ["a reference's energy against its size, by r²SCAN in VASP (2 atoms): 155 s on 32 vCPUs (AMD EPYC).", "a reference's energy against its size, by PBEsol in VASP (2 atoms): 89 s on 32 vCPUs (AMD EPYC).", "a reference's energy against its size, by RPBE in VASP (2 atoms): 108 s on 32 vCPUs (AMD EPYC).", "a relaxation by r²SCAN at the quick settings, in VASP, 11 runs (96 to 97 atoms): 1,445 to 7,578 s each on 32 vCPUs (AMD EPYC, Intel Xeon).", "the strained host, for its stiffness, by r²SCAN in VASP, 6 runs (2 atoms): 556 to 1,048 s each on 32 vCPUs (AMD EPYC).", "tests of the perfect cell for a distortion and a moment, by r²SCAN in VASP (96 atoms): 9,716 s on 32 vCPUs (AMD EPYC).", "a single point by r²SCAN at the final settings, and on a denser mesh with its density held, in VASP, 9 runs (96 to 97 atoms): 2,837 to 21,672 s each on 32 vCPUs (AMD EPYC, Intel Xeon).", "a search with the learned potential PET-MAD, 6 runs: 31 to 145 s each on 8 vCPUs (AMD EPYC, Intel Xeon).", "a single point by PBEsol at the final settings, in VASP, 7 runs (96 atoms): 826 to 2,797 s each on 32 vCPUs (AMD EPYC, Intel Xeon).", "a single point by RPBE at the final settings, in VASP, 7 runs (96 atoms): 623 to 4,889 s each on 32 vCPUs (AMD EPYC, Intel Xeon)."]}